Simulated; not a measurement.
{"formula": "LaCu3Se3", "space_group": "P-31m", "property": "band gap", "method": {"name": "HSE06, without phonons or spin–orbit coupling, but for the values that name the coupling", "program": "dft", "known_error": "In our tests on 80 compounds of Cu or Ag, HSE06 missed the measured gap by 0.35 eV on average, and was usually too narrow."}, "values": {"band_gap_eV": 1.84, "gap_type": "indirect", "valence_top_at": "Γ", "conduction_bottom_at": "L", "least_direct_gap_eV": 2.08, "least_direct_gap_at": "Γ", "band_gap_with_spin_orbit_eV": 1.78}, "structure": {"cell": {"a": 7.06, "c": 6.869}, "sites": [["La", "2c", "1/3", "2/3", 0], ["Cu", "6k", 0.3523, 0, 0.3738], ["Se", "6k", 0.321, 0, 0.7369]], "relaxed_in": "r²SCAN", "starting_structure": "a calculated one, made by putting other elements into a structure from the Materials Project or the Crystallography Open Database and relaxing it with the learned potential PET-OMat"}, "ground_state": {"method": "r²SCAN", "program": "dft", "energy_above_hull_meV_per_atom": 36, "band_gap_eV": 1.34, "magnetic_order": "none"}, "notes_on_the_results": {"notes": ["The gap with spin–orbit coupling is HSE06's, less the 0.06 eV that the coupling takes from the gap in r²SCAN on this structure."]}, "run_times": {"this_property": ["HSE06 single point (14 atoms, 4×4×4 k-mesh): 30 s on 16 vCPUs (AMD EPYC).", "r²SCAN+SOC single point with band energies (14 atoms, 4×4×4 k-mesh, with a search for the band edges over many further k-points): 17 s on 16 vCPUs (AMD EPYC).", "Together these used 13 vCPU-minutes.", "Of these, the runs added for a study of the band edges with spin–orbit coupling (methods run: r²SCAN+SOC) used 4.5 vCPU-minutes.", "A calculation may also rest on runs that weren't added for it."]}}